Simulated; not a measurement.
{"formula": "HgGeS3", "space_group": "P-1", "property": "refractive index and optical absorption", "method": {"name": "r²SCAN+rVV10 by independent particles, moved to HSE06's gap, without excitons, local fields, phonons or spin–orbit coupling", "program": "dft", "known_error": "In our tests on 54 crystals with direct gaps over 1.2 eV, it missed the refractive index measured below the gap by 3% on average, while Abbe numbers were about a quarter too high, and absorption near the edge was often only half the measured."}, "notes": ["Local fields would lower the index and the absorption most for light polarised perpendicular to its chains. If p, d or f levels of Hg form a band edge, spin–orbit coupling mixes them, which can brighten a weak or forbidden transition, though not one that parity forbids, and can shrink the spread between polarisations.", "The onsets share the error of HSE06's gap. In our tests on 150 semiconductors to which it gave 1 to 4 eV, HSE06 missed the measured gap by 0.3 eV on average, and was up to about 1 eV too narrow in ionic ones.", "Coordinates of k are in the reciprocal axes of the conventional cell.", "The remaining notes are on the crystal's structure and ground state.", "The gap in r²SCAN+rVV10 is typically 20 to 30% too narrow, by our tests."], "caution": "The crystal's structure or ground state is in some doubt; see the notes after the results.", "structure": {"cell": {"a": 6.541, "b": 6.245, "c": 7.112, "alpha": 88.25, "beta": 91.54, "gamma": 55.14}, "sites": [["Hg", "2i", 0.3002, -0.1598, 0.165], ["Ge", "2i", 0.1013, 0.3288, 0.6798], ["S", "2i", 0.1117, 0.9733, 0.742], ["S", "2i", 0.2794, 0.3103, 0.4079], ["S", "2i", 0.2836, 0.3798, 0.9245]], "relaxed_in": "r²SCAN+rVV10", "starting_structure": "a calculated one from the Alexandria database"}, "values": {"refractive_index_at_long_wavelengths": 2.47, "electronic_permittivity": 6.1, "refractive_index_at_589_nm": 2.62, "refractive_index_at_589_nm_by_polarisation": {"at 32° from b": 2.45, "at 39° from c": 2.59, "at 26° from a": 2.8}, "birefringence_at_long_wavelengths": 0.306, "birefringence_at_589_nm": 0.341, "abbe_number": 12, "onset_of_direct_absorption_at_1_per_μm_eV": 3.02, "onset_above_band_gap_eV": 0.16, "onset_of_direct_absorption_at_10_per_μm_eV": 3.45, "direct_absorption_at_589_nm_per_μm": 0, "efficiency_of_an_ideal_solar_cell_0.5_μm_thick_by_direct_absorption_percent": 4.5}, "ground_state": {"method": "r²SCAN+rVV10", "program": "dft", "energy_above_hull_meV_per_atom": 15, "magnetic_order": "none"}, "notes_on_the_results": {"notes": ["Every transition is moved up by 0.73 eV, which makes the least direct gap 2.89 eV, as in HSE06. The band gap in HSE06 is 2.86 eV, and without phonons nothing is absorbed between the two.", "The transition across r²SCAN+rVV10's least direct gap, at a point near k = (−0.36, 0.22, 0.05), is weak: its Kane energy 2|p|²/m is 0.08 eV, as a mean over polarisations. The first transition at that point whose mean Kane energy is 1 eV or more lies 1.76 eV higher.", "Some polarisation reaches 1 per μm at 2.93 eV, and at 3.24 eV all of them do, a spread of 0.30 eV. The first polarisation lies at 6° from b and the last at 42° from a, 90° apart.", "Up to 10 eV, the mean ε₂, smoothed by 0.1 eV, has peaks of 8.1 at 5.3 eV and 9.3 at 7.0 eV.", "Sunlight (AM1.5G) offers 2.7 mA/cm² above the band gap of 2.86 eV, of which a film 500 nm thick on a mirror, with no reflection at its front, absorbs 1.9. With only the radiative loss of a perfect absorber with that gap, a film's efficiency would be 4.5%.", "The remaining notes are on the crystal's structure and ground state.", "The crystal's relaxation moved far from the starting structure."]}, "run_times": {"this_property": ["HSE06 single point with band energies (10 atoms, 48 k-points, bands at 7 k-points): 26 s on 16 vCPUs (Intel Xeon).", "r²SCAN+rVV10 single point with independent-particle optics (10 atoms, 80 k-points, 97 bands, k·p interpolation between the k-points): 83 s on 4 vCPUs (Intel Xeon).", "r²SCAN+rVV10 single point with independent-particle optics (10 atoms, 80 k-points, 1 k-point for the optics, 18 empty bands): 59 s on 4 vCPUs (Intel Xeon).", "Together these used 16 vCPU-minutes."]}}